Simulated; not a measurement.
{"fragment": "ZrCpCl", "formula": "ZrC5H5Cl", "abbreviations": {"Cp": "cyclopentadienyl, C5H5"}, "face": "ZrSi₂(021)", "about": "Part of a network of reactions for the thermal atomic layer deposition of ZrSi2 on itself. The slab was cut from the crystal at rev-vdW-DF2's lattice (a = 3.698, b = 14.789, c = 3.674 Å), and is 8.9 Å thick, with its lowest 56% of atoms held and Si outermost. In rev-vdW-DF2 it had the lowest surface energy, by only 2.8%, of 36 endings of 9 low-index faces that aren't polar, each in its smallest cell, at chemical potentials midway between those of the film's equilibria with its two neighbouring solids. In rev-vdW-DF2's tests of this slab with Cl, CO and an adatom, a finer k-mesh than the energies' moved an energy of adsorption by up to 0.02 eV (1.3%), a wider cell (where the site was the same) by 0.03 eV (2.3%), and more held layers by 0.10 eV (7.1%), where the percentages are of those energies' mean size. By rev-vdW-DF2's static energies this ending would take up more Si even at the film's Si-poor limit, so a lone fragment here binds to a face that would probably be partly covered.", "method": "Plane-wave PAW DFT. rev-vdW-DF2 made the structures and vibrations, from starts that learned potentials proposed, and r²SCAN+rVV10, optB88-vdW and RPBE are single points on those structures. optB88-vdW is close kin to rev-vdW-DF2, so their agreement shows little, and RPBE has no dispersion, so it binds large fragments too weakly. A star marks what is adsorbed. Each fragment is alone in its cell on a clean face, where a film that grows is crowded and rough. Energies are electronic, with no zero-point energy unless they say so. The slab is Zr18Si36, with its lowest 30 atoms held, in a cell of 0.92 nm² by 27.5 Å, with a dipole correction. Its k-mesh is 2×2 shifted for structures and 3×3 for energies, which are extrapolated from a Gaussian smearing of 0.2 eV. Each energy had a search for lower electronic states. rev-vdW-DF2's also tested for a magnet, and the other methods have spin only where it found one. Free molecules and solids were relaxed in rev-vdW-DF2 too, in cells and meshes of their own, and each method has one cutoff for them and the slab. Atoms count as bonded within 1.22 times the sum of their covalent radii plus 0.1 Å, and hollows of different stacking aren't told apart. Wavenumbers are with the slab held still, so by the reduced mass the stretch of a bond to one of its atoms is too low, by up to about half where that atom is much the lighter.", "search": "The learned potential PET-MAD relaxed 112 starts, which were made by docking it at random sites. It then tried 96 changes to the lowest. Another learned potential relaxed 144 more starts. DFT relaxed 5 of the proposed structures.", "known_errors": ["Against 9 binding energies of H, O and small molecules on Ru, Rh and Ir, derived from measurements, the mean absolute error was 0.33 eV (29% of the mean size) in rev-vdW-DF2, 0.49 (43%) in r²SCAN+rVV10, 0.33 (29%) in optB88-vdW and 0.29 (25%) in RPBE. In rev-vdW-DF2, all of them were too strong. RPBE's error is mostly that of NH₃ and two alkanes, which it binds too weakly or not at all. In rev-vdW-DF2, 7 differences between them of over 0.2 eV (0.61 on average) were 25% off, and 100% had the right sign. So rev-vdW-DF2 missed our pass mark (0.2 eV and 25%, with differences under 50% off and 85% right in sign). Trends between faces are barely tested. No measured case had a halogen, a precursor or a large ligand, or was on Mo or a compound.", "In all 26 whole reactions that were checked against tabulated enthalpies (of metal halides, carbonyls and RuO₄), all four methods put the way from the gaseous precursor to the film too far uphill, by a mean 1.6 to 1.9 eV a molecule (47% to 57% of the mean size). Their spread doesn't show this error, and how it's shared among the steps is unknown.", "A random 75 early fragments were searched again, about three times as hard and from another seed. In rev-vdW-DF2 that found a state over 0.1 eV lower (3% of a mean formation energy) in 6 of them, by at most 0.8 eV. The larger ones among them had had about 50 to 65 starts on PET-MAD, where later ones have 112."], "first_starts_that_became_something_else_on_PET-MAD": {"ZrH(cyclo[CCHCHCHCH])Cl*": 6, "ZrCl* + (Cp)*": 2, "Zr(cyclo[CCHCHCHCH])Cl* + H*": 1}, "formation_energy_eV": {"reaction": "Zr(solid) + 5 CH4(g) + HCl(g) → ZrCpCl* + 8 H2(g)", "rev-vdW-DF2": 1.23, "r²SCAN+rVV10": 1.64, "optB88-vdW": 1.16, "RPBE": 2.97, "range": "1.81 eV, 103% of their mean size (0.48 eV without RPBE)", "signs": "agree"}, "in_rev-vdW-DF2": {"bonded": "Zr to 3 Si and 3 Zr; Cl to 1 Zr", "bonds_to_the_slab_Å": {"Zr1–Si(s)": [2.62, 2.72, 3.1], "Zr1–Zr(s)": [3.38, 3.58, 3.73], "Cl12–Zr(s)": [2.71]}, "own_bonds_Å": {"Zr1–C2": 2.53, "Zr1–C4": 2.51, "C2–C4": 1.42, "Zr1–C6": 2.5, "C4–C6": 1.42, "Zr1–C8": 2.5, "C6–C8": 1.42, "Zr1–C10": 2.52, "C2–C10": 1.42, "C8–C10": 1.42, "Zr1–Cl12": 2.51}, "bader_charge_e": 0.48, "bader_charges_e": {"Zr1": 1.61, "C2": -0.14, "C4": -0.16, "C6": -0.13, "C8": -0.15, "C10": -0.16, "Cl12": -0.69}, "work_function_eV": {"clean": 4.95, "with_it": 4.21}, "d_band_centre_of_the_bonded_atoms_when_clean_eV": 1.3, "largest_move_of_a_slab_atom_Å": 0.24, "wavenumbers_cm-1": "47 55 70 87 99 133 154 202 266 281 308 319 595 598 790 794 806 826 829 885 888 1001 1003 1046 1051 1118 1244 1353 1356 1420 1422 3111 3123 3134 3143 3156", "poses_and_their_eV_above_it_on_the_structures_mesh": [["Zr to 3 Si and 3 Zr; Cl to 1 Zr", 0.0], ["Zr to 2 Si and 2 Zr; Cl to 1 Zr", 0.42]], "structure_Å": "Zr1 0.00 0.00 1.17; C2 0.47 -2.00 2.64; H3 0.22 -3.00 2.31; C4 -0.36 -1.12 3.38; H5 -1.39 -1.33 3.70; C6 0.37 0.07 3.64; H7 0.01 0.94 4.18; C8 1.65 -0.06 3.04; H9 2.44 0.69 3.04; C10 1.71 -1.34 2.43; H11 2.58 -1.76 1.91; Cl12 -0.52 2.39 1.73; Si(s) -0.04 -0.07 -1.92; Zr(s) 2.26 -1.64 -1.31; Zr(s) -2.70 -0.55 -1.11; Zr(s) -0.62 2.53 -0.97; Si(s) -0.47 -2.13 -0.46; Si(s) 1.80 0.98 -0.47"}, "run_times": ["a search for a fragment's poses with the learned potential PET-MAD (66 atoms): 769 s on 16 vCPUs (Intel Xeon).", "relaxations with a learned potential, and not DFT (66 atoms): 27 s on one shared H100.", "rev-vdW-DF2 relaxation of a slab, 6 runs (54 to 66 atoms): 18 to 400 s each on 16 vCPUs (AMD EPYC, Intel Xeon).", "rev-vdW-DF2 single point on a slab, with a search for lower electronic states, 3 runs (54 to 66 atoms): 10 to 330 s each on 16 vCPUs (AMD EPYC, Intel Xeon).", "r²SCAN+rVV10 single point on a slab, with a search for lower electronic states, 2 runs (54 to 66 atoms): 98 to 227 s each on 16 vCPUs (AMD EPYC, Intel Xeon).", "optB88-vdW single point on a slab, with a search for lower electronic states, 2 runs (54 to 66 atoms): 49 to 75 s each on 16 vCPUs (AMD EPYC, Intel Xeon).", "RPBE single point on a slab, with a search for lower electronic states, 2 runs (54 to 66 atoms): 42 to 51 s each on 16 vCPUs (Intel Xeon).", "rev-vdW-DF2 force constants of an adsorbate by finite differences in the DFT code, 2 runs (66 atoms): 268 to 464 s each on 16 vCPUs (AMD EPYC)."]}